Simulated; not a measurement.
{"formula": "Cd2B2O5", "space_group": "P-1", "property": "point defect", "of": {"defect": "Be on B's site", "site": ["B", "2i", 0.3227, 0.8745, 0.1813]}, "method": {"name": "HSE06 supercell at one k-point, with the atoms held where r²SCAN left them after a search in PBEsol, and corrected for its size", "program": "VASP 6.6.1, with our DFT code for the band gap and the permittivities, and pydefect 0.10.1 for the correction", "known_error": "Only two deep acceptors' levels were checked, which were 0.06 and 0.13 eV deeper than measured; it binds localised holes less deeply than our study in r²SCAN, by up to 2 eV in the widest gaps."}, "notes": ["This Be has no valence electron left to give once the defect's charge is −1, so at +1 the further holes are on the host's atoms. Only the nearest neighbours are listed, so longer bonds may be left out.", "The remaining notes are on the crystal's structure and ground state.", "The gap in r²SCAN is typically 20 to 30% too narrow, by our tests."], "caution": "Some of these results are doubtful; see the notes after them.", "structure": {"cell": {"a": 3.45, "b": 6.372, "c": 9.965, "alpha": 105.72, "beta": 90.78, "gamma": 91.82}, "sites": [["Cd", "2i", 0.2257, 0.3473, 0.0924], ["Cd", "2i", 0.2495, 0.7764, 0.6255], ["B", "2i", 0.3227, 0.8745, 0.1813], ["B", "2i", 0.3284, 0.3274, 0.656], ["O", "2i", 0.2007, 0.0802, 0.1981], ["O", "2i", 0.2569, 0.2922, 0.5177], ["O", "2i", 0.2713, 0.705, 0.0645], ["O", "2i", 0.2737, 0.524, 0.7495], ["O", "2i", 0.4767, 0.1527, 0.6999]], "relaxed_in": "r²SCAN", "starting_structure": "a measured one from the Crystallography Open Database"}, "values": {"host_band_gap_eV": 4.36, "stable_charges": [1, -1], "transition_levels": [{"charges": "+1/-1", "above_valence_band_eV": 1.16, "below_conduction_band_eV": 3.19}]}, "ground_state": {"method": "r²SCAN", "program": "our DFT code", "energy_above_hull_meV_per_atom": 0, "magnetic_order": "none"}, "notes_on_the_results": {"notes": ["Charges from +3 to −1 were calculated, in a supercell of 90 atoms whose images lie 9.5 Å apart. There, at one mean-value k-point, away from Γ, VASP relaxed 14 defect structures with PBEsol, and then, with r²SCAN, the best at each charge that the defect held. A relaxation stops, often at its first step in the second functional, once it is predicted to gain under 4 meV more in the first or 8 meV in the second, and that gain is counted. One that runs out of steps may have up to 50 meV left. The size correction (after Kumagai and Oba) uses a static permittivity of 7.3 to 11.0 by axis. Of two sites it is on the one that is lowest at a charge of −1, by 0.15 eV in PBEsol. Its other charges were started only there, and on another site its levels may differ.", "VASP then ran HSE06 on four of the defect's structures and on the perfect cell, with the atoms held. Those are the states that were stable in r²SCAN or might become so, and the hybrid hasn't tested any other charge. The valence-band top is the perfect cell's highest level, moved by r²SCAN's step from its k-point to the true top, and the gap of 4.4 eV is HSE06's by our DFT code.", "As the Fermi level rises through the gap, the defect's charge goes from +1 to −1. (+1/−1) lies 1.16 eV above the valence-band top and 3.19 eV below the conduction-band bottom. It takes more than one electron at once (negative U), and there the charge 0 lies 0.13 eV higher.", "Counting from the valence-band top, the study from r²SCAN's energies, in the same gap, has (+1/0) unsettled at 0.64 eV; (0/−1) at 1.49 eV. That study's energy at a charge of 0 isn't plain r²SCAN's, whose self-interaction tends to spread a carrier. The trapped hole's energy is taken from its orbital, as calculated in the same structure without that carrier.", "At a charge of −1, it has 3 O at 1.51 to 1.56 Å, where B had 3 O at 1.36 to 1.42 Å. At a charge of +1, it has 4 O at 1.51 to 1.67 Å, where B had 3 O at 1.36 to 1.42 Å, and lies 0.6 Å off the site, and 3 O atoms have moved 0.6 to 0.8 Å off their sites, and two O have formed a bond of 1.53 Å.", "At a charge of +1, HSE06 leaves a force of 0.8 eV/Å, net of any in the perfect cell, on an atom, so that state might gain up to some tenths of an eV by relaxing. With self-interaction taken out, the study in r²SCAN traps a hole 1.49 eV from the valence-band top, at a charge of 0. Methods can differ by half an eV or more on such a carrier, even on one structure.", "HSE06 often makes so wide a gap too narrow, by a few tenths of an eV or, in the widest, by over 2 eV, so levels may lie further from one edge or both than is given, and one just inside the true gap may be missed."]}, "run_times": {"this_property": ["Our DFT code, r²SCAN single point (18 atoms, 48 k-points): 14 s on 4 vCPUs (Intel Xeon 6975P-C).", "Our DFT code, HSE06 single point with band energies (18 atoms, 30 k-points, bands at 1 k-point): 91 s on 16 vCPUs (Intel Xeon).", "Our DFT code, r²SCAN single point with band energies (18 atoms, 96 k-points, bands at 4 k-points): 32 s on 4 vCPUs (Intel Xeon 6975P-C).", "Our DFT code, r²SCAN DFPT Γ-point phonons, permittivity and Born charges with their ground state (18 atoms, 48 k-points, further k-points of its own for the field's response): 6 s on one H100 GPU.", "pydefect, finite-size charge corrections, 24 runs: 1 to 4 s each on 4 vCPUs, summing to 55 s.", "Its runs, timed or not, include those on the perfect crystal, and the semilocal search for the defect's structures."]}}